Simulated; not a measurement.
{"formula": "YRuH4", "space_group": "P2_1/c", "property": "relaxed structure and formation energy", "method": {"name": "r²SCAN", "program": "dft", "known_error": "On compounds other than oxides and halides in our tests, it missed measured formation enthalpies by 0.06 eV per atom and volumes by 1.6% on average. Its competing phases and elements may have used any of our builds. Put on one zero, their energies agreed within 0.13 meV per atom in nine of ten, but about one magnetic run in fifty ended in another state."}, "notes": ["A learned potential took the relaxation's first steps, and DFT finished it. No distortion of lower symmetry was looked for, except any that an order of spins or orbitals brings, so the crystal may be unstable against one.", "The hull is built from a list of measured and predicted phases of these elements, in the same method. Most of those were relaxed by a learned potential and then loosely by DFT, which in a few left the potential's cell as it was.", "In our tests the cohesive energies of 22 transition metals missed by 0.4 eV per atom on average, and a compound carries its elements' errors in proportion.", "The states at the Fermi level are averaged over about 0.1 eV.", "The formation energy leaves out zero-point energy, which matters with so much hydrogen.", "A label such as H1 counts that element's sites, in the structure's order.", "The formation energy is relative to hcp Y (ferromagnetic in r²SCAN, unlike the real metal; the moments lower that metal by about 40 meV per Y atom), hcp Ru and H₂ molecules.", "Our list of phases has no other structure of this formula, so none was compared."], "structure": {"cell": {"a": 6.184, "b": 4.697, "c": 7.8, "beta": 108.44}, "sites": [["Y", "4e", 0.2376, 0.2468, 0.4344], ["Ru", "4e", 0.3163, 0.7405, 0.7043], ["H", "4e", 0.0978, 0.5144, 0.6513], ["H", "4e", 0.128, 0.0091, 0.6564], ["H", "4e", 0.3223, 0.7479, 0.4557], ["H", "4e", 0.4184, 0.1042, 0.2293]], "relaxed_in": "r²SCAN", "before_relaxation": {"source": "a guess, made by putting other elements into another crystal's structure, and relaxing or resizing it with learned potentials", "space_group": "P2_1/c", "cell": {"a": 6.168, "b": 4.752, "c": 7.659, "beta": 107.9}, "sites": [["Y", "4e", 0.2306, 0.2442, 0.4325], ["Ru", "4e", 0.3248, 0.741, 0.7064], ["H", "4e", 0.1005, 0.5227, 0.651], ["H", "4e", 0.1338, 0.005, 0.6592], ["H", "4e", 0.3287, 0.7477, 0.4573], ["H", "4e", 0.412, 0.1066, 0.2262]]}}, "values": {"formation_energy_eV_per_atom": -0.549, "energy_above_hull_meV_per_atom": 0, "cohesive_energy_eV_per_atom": 3.84, "band_gap_eV": 0.0, "states_at_fermi_level_per_eV_per_atom": 0.1, "unenhanced_sommerfeld_coefficient_mJ_per_K2_per_mol_of_atoms": 0.23, "density_g_per_cm3": 6.0, "volume_Å3_per_atom": 8.95, "magnetic_order": "none", "dimensions_of_bonding": 3, "is_polar": false, "nearest_neighbours_Å": {"Ru–H": 1.66, "Y–H": 2.26}, "neighbours": {"Y": "11 H at 2.26 to 2.58 Å and 7 Ru at 3.04 to 3.27 Å", "Ru": "6 H (4 at 1.66 to 1.73 and 2 at 1.95 Å), 7 Y at 3.04 to 3.27 Å and 2 Ru at 3.19 Å [RuH₆ octahedron, uneven bonds, angles 71 to 106°]", "H1": "1 Ru at 1.66 Å and 3 Y (1 at 2.26, 1 at 2.43 and 1 at 2.47 Å)", "H2": "1 Ru at 1.68 Å and 3 Y (1 at 2.33, 1 at 2.35 and 1 at 2.46 Å)", "H3": "2 Ru at 1.95 Å (178° apart) and 3 Y (1 at 2.40, 1 at 2.41 and 1 at 2.58 Å)", "H4": "2 Ru at 1.72 and 1.73 Å (135° apart) and 2 Y at 2.32 Å"}, "shortest_distances_of_other_pairs_Å": {"Y–Y": 3.85}, "lowest_mixture_of_other_formulas": [{"formula": "YRuH5", "space_group": "Immm", "share_of_atoms": 0.583, "formation_energy_eV_per_atom": -0.429, "structure_is_from": "Alexandria"}, {"formula": "YH3", "space_group": "P6_3cm", "share_of_atoms": 0.333, "formation_energy_eV_per_atom": -0.714, "structure_is_from": "the Materials Project"}, {"formula": "Ru", "share_of_atoms": 0.083}], "energy_above_that_mixture_meV_per_atom": -60}, "notes_on_the_results": {"notes": ["Through its 11 H, Y shares faces with 2 Y and 2 Ru, edges with 6 Y and 5 Ru, and corners with 2 Y. Through its 6 H, Ru shares faces with 2 Y, edges with 5 Y, and corners with 4 Ru (Ru–H–Ru 135 to 178°).", "The relaxed crystal is itself among the listed phases, one built by analogy with a form of YRuO₄.", "No lower state came from starting with parallel spins."]}, "run_times": {"relaxation_and_ground_state": ["The learned potential PET-MAD, first guess at the structure, which DFT may not use (24 atoms): 8 s on 4 vCPUs (AMD EPYC).", "r²SCAN single point (24 atoms, 40 k-points, spin-polarised): 22 s on 4 vCPUs (Intel Xeon).", "r²SCAN single point, 4 runs (24 atoms): from 6 s (150 k-points, light settings) to 16 s (420 k-points) on 16 vCPUs (Intel Xeon), summing to 46 s.", "r²SCAN relaxation (24 atoms, 200 k-points, 7 steps): 17 s on 16 vCPUs (Intel Xeon).", "r²SCAN single point with band energies (24 atoms, 210 k-points, bands at 311 k-points): 36 s on 16 vCPUs (Intel Xeon).", "Together these used 28 vCPU-minutes."]}}